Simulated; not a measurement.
{"title": "F* + H* → HF(g), at the two atoms of one dimer (Ge–F and Ge–H) on Si(001)-2×1", "sort": "recombinative desorption", "process": "epitaxy on Si from the vapour, or its doping, pretreatment or contamination", "equation": "F* + H* → HF(g)", "surface": "Si(001)-2×1: rows of dimers, eight to a cell. It is clean but for the reacting site. The site is the two atoms of one dimer (Ge and Ge), of which the first bears F and the second H. In the equation, * marks a group on the surface.", "series": [{"series": "recombinative desorption, as the reaction changes (crystal: Si; face: (001)-2×1; cover of the other sites: none; site: the two atoms of one dimer; site's atoms: Ge and Ge)", "what_changes": "the reaction", "here": "F* + H* → HF(g), at the two atoms of one dimer (Ge–F and Ge–H)"}, {"series": "recombinative desorption, as the site's atoms change (reaction: F* + H* → HF(g); crystal: Si; face: (001)-2×1; cover of the other sites: none; site: the two atoms of one dimer)", "what_changes": "the site's atoms", "here": "at the two atoms of one dimer (Ge–F and Ge–H)"}, {"series": "recombinative desorption, as the face changes (reaction: F* + H* → HF(g); crystal: Si; cover of the other sites: none; site's atoms: Ge and Ge)", "what_changes": "the face", "here": "(001)-2×1, at the two atoms of one dimer (Ge–F and Ge–H)"}, {"series": "recombinative desorption, as the cover of the other sites changes (reaction: F* + H* → HF(g); crystal: Si; face: (001)-2×1; at the two atoms of one dimer (Ge–F and Ge–H))", "what_changes": "the cover of the other sites", "here": "none"}, {"series": "recombinative desorption, as the site changes (reaction: F* + H* → HF(g); crystal: Si; face: (001)-2×1; cover of the other sites: none; site's atoms: Ge and Ge)", "what_changes": "the site", "here": "at the two atoms of one dimer (Ge–F and Ge–H)"}], "method": {"slab": "The slab has 7 atomic layers, and was built at the bulk's r²SCAN+rVV10 lattice constants. Its lowest two layers are held, as is the underside's ending of H. The top's reconstruction and cover were chosen, and weren't tested against others. For this record DFT relaxed all but the 64 held atoms of the slab's 146 (Ge₂Si₁₁₀H₃₃F), in a periodic cell of 15.37 by 15.37 Å at 90° (2.36 nm²) that is 25 Å high.", "dft": "Plane-wave PAW DFT in our DFT code, with a cutoff of 570 eV (around which the plane waves fade out), the single k-point (0.25, 0.25), Gaussian smearing of 0.02 eV and a dipole correction. Each gas is one molecule in a box, at the same cutoff. Structures were converged on r²SCAN+rVV10's own forces, to 0.03 eV/Å unless a doubt says otherwise, by our optimiser, in which a learned potential only chooses the next point. Each energy is then a single point with a search for lower electronic states, magnetic ones included. The values in HSE06-D3(BJ), rev-vdW-DF2 and RPBE are such single points on r²SCAN+rVV10's structures, and not those methods' own minima or saddles. RPBE has no dispersion term, so can put a state that dispersion binds, as it does a large adsorbed molecule, far too high.", "search": "Paths were searched with the potential PET-MAD (PET-MAD-S 1.6, learned from r²SCAN without spin), with D3(BJ) added. From 3 choices of reacting atoms it relaxed 189 poses with the bonds half made, tried to climb from 3 of them to saddles, and drove the bonds from 20 other starts, and found 23 paths, repeats included. One of the lowest paths was then tried in DFT. Each saddle has a negative curvature in DFT, and was followed down on both sides. A lower path, or another reaction altogether, may exist.", "zero_point_terms": "They are harmonic, from the vibrations of 8 atoms at and around the reacting bonds, with all the others held. Each is for r²SCAN+rVV10's own states, and needn't suit a method whose value is between others.", "warnings": "The optimiser's points go through the program's interface for dynamics, which can warn of a trajectory's energy whenever the search jumps to an unrelated structure. A real change of electronic state at a given structure shows against its single point, and is then listed as a doubt."}, "known_errors": ["This sort of step missed our check against measurements. Against 6 measured barriers to the desorption of H₂ from Si, Ge and diamond, and of HCl and HBr from Ge, with zero-point terms added and the lowest of our mechanisms for each, r²SCAN+rVV10 was off by 0.33 eV on average (15% of their mean size), and too high in 4. On the same structures the error was 0.34 eV (15%) in HSE06-D3(BJ), 0.43 eV (19%) in rev-vdW-DF2, 0.49 eV (21%) in RPBE. Of 8 differences over 0.3 eV between those cases, r²SCAN+rVV10 had the right sign in 8, and was off by 0.63 eV (39%) on average. Most of the references rest on desorption peaks with an assumed prefactor, and are uncertain by about 15%. The largest misses, on diamond, are each for one mechanism. ", "In 94 random steps of this kind, a second search with two to four times the tries found a path more than 0.1 eV lower, or one with no barrier, in 6, where barriers averaged 1.0 eV. Six slower ones hadn't ended, and neither search can find a mechanism that wasn't among its routes.", "On our structures, mostly of non-metals, VASP's single points repeated 133 of r²SCAN+rVV10's barriers to 0.008 eV on average (1% of their mean size), and 159 reaction energies to 0.012 eV (1%). A finer k-mesh moved such values by under 0.01 eV on average (under 1%), and by 0.17 eV at most.", "Energies are electronic ones, extrapolated to no smearing, with no zero-point, thermal or entropy terms and no spin–orbit coupling. They hold for this slab and coverage, and the slab's size wasn't varied for this case."], "reacting_bonds": {"site_and_mechanism": "the two groups join and leave", "bonds_to_form": ["F145–H146"], "bonds_to_break": ["Ge12–H146"], "bonds_free_to_break_or_stay": ["Ge11–F145"]}, "outcome": "One saddle was found on the path.", "values": [{"quantity": "barrier", "definition": "The energy of the saddle less that of the surface before the step.", "eV": {"r²SCAN+rVV10": 1.71, "HSE06-D3(BJ)": 1.76, "rev-vdW-DF2": 1.51, "RPBE": 1.57}, "agreement": "The slab's 3 methods with dispersion span 0.25 eV, or 15% of r²SCAN+rVV10's value.", "zero_point_term_to_add_eV": {"r²SCAN+rVV10": -0.08}}, {"quantity": "reverse barrier", "definition": "The energy of the saddle less that of the path's end.", "eV": {"r²SCAN+rVV10": 0.37, "HSE06-D3(BJ)": 0.55, "rev-vdW-DF2": 0.42, "RPBE": 0.53}, "agreement": "The slab's 3 methods with dispersion span 0.18 eV, or 49% of r²SCAN+rVV10's value.", "zero_point_term_to_add_eV": {"r²SCAN+rVV10": -0.12}}, {"quantity": "reaction energy", "definition": "The energy of the products apart less that of the surface before the step. It's negative where the step releases energy. The surface after is the lowest of 3 relaxed forms.", "eV": {"r²SCAN+rVV10": 1.65, "HSE06-D3(BJ)": 1.45, "rev-vdW-DF2": 1.31, "RPBE": 1.07}, "agreement": "The slab's 3 methods with dispersion agree on the sign, and span 0.34 eV, or 21% of r²SCAN+rVV10's value. RPBE, without dispersion, has the same sign as r²SCAN+rVV10.", "zero_point_term_to_add_eV": {"r²SCAN+rVV10": -0.02}}, {"quantity": "reaction energy before anything leaves", "definition": "The energy of the path's end less that of the surface before the step.", "eV": {"r²SCAN+rVV10": 1.34, "HSE06-D3(BJ)": 1.21, "rev-vdW-DF2": 1.09, "RPBE": 1.04}, "agreement": "The slab's 3 methods with dispersion agree on the sign, and span 0.25 eV, or 19% of r²SCAN+rVV10's value. RPBE, without dispersion, has the same sign as r²SCAN+rVV10.", "zero_point_term_to_add_eV": {"r²SCAN+rVV10": 0.04}}, {"quantity": "desorption energy of what leaves", "definition": "The energy of the products apart less that of the path's end. It includes the surface's relaxation afterwards, and no barrier to it was searched for.", "eV": {"r²SCAN+rVV10": 0.3, "HSE06-D3(BJ)": 0.24, "rev-vdW-DF2": 0.22, "RPBE": 0.03}, "agreement": "The slab's 3 methods with dispersion agree on the sign, and span 0.08 eV, or 27% of r²SCAN+rVV10's value.", "zero_point_term_to_add_eV": {"r²SCAN+rVV10": -0.05}}], "rate_constants": {"about": "log₁₀ of rates in s⁻¹ over one saddle at one site, by harmonic transition-state theory. Each takes its method's energies, and r²SCAN+rVV10's quantum vibrations of the atoms that the zero-point terms cover, with those under 50 cm⁻¹ raised to that. The spread is that of the methods with dispersion. It isn't the whole error, since tunnelling, other paths, anharmonic motion and the other atoms' entropy are left out. None is given where a barrier is too low for the theory, or from a molecule that the method binds by under 3kT. They haven't been checked against measurements, and aren't rates of growth or etching.", "tables": [{"of": "From the surface before the step over the saddle.", "rates": [{"celsius": 400, "log10_per_second": {"r²SCAN+rVV10": 0.8, "HSE06-D3(BJ)": 0.4, "rev-vdW-DF2": 2.3, "RPBE": 1.8}, "spread_in_decades": 1.9}, {"celsius": 600, "log10_per_second": {"r²SCAN+rVV10": 3.6, "HSE06-D3(BJ)": 3.3, "rev-vdW-DF2": 4.8, "RPBE": 4.4}, "spread_in_decades": 1.5}, {"celsius": 800, "log10_per_second": {"r²SCAN+rVV10": 5.4, "HSE06-D3(BJ)": 5.2, "rev-vdW-DF2": 6.4, "RPBE": 6.1}, "spread_in_decades": 1.2}, {"celsius": 1000, "log10_per_second": {"r²SCAN+rVV10": 6.7, "HSE06-D3(BJ)": 6.5, "rev-vdW-DF2": 7.5, "RPBE": 7.2}, "spread_in_decades": 1.0}]}, {"of": "Backwards from the path's end over the saddle. The molecule can desorb instead, so this doesn't rank gases by how readily they react.", "rates": [{"celsius": 400, "log10_per_second": {"r²SCAN+rVV10": 9.7, "HSE06-D3(BJ)": 8.3, "rev-vdW-DF2": null, "RPBE": null}}, {"celsius": 600, "log10_per_second": {"r²SCAN+rVV10": 10.1, "HSE06-D3(BJ)": null, "rev-vdW-DF2": null, "RPBE": null}}]}]}, "notes": ["HSE06-D3(BJ)'s values are less sure, since the program warned of the surface before the step, the saddle, the path's end and the surface after the step (dispersion reference change)."], "states": {"about": "All of these are r²SCAN+rVV10's, unless a key names another method. An atom's number is its place in the cell, and a bonded neighbour is any atom within about 1.3 times the sum of the covalent radii, which at a saddle can be a mere contact. Energies count from the surface before the step, with any arriving gas far away. An imaginary wavenumber is from DFT's curvature along a direction that the optimiser's model gave, so its size is a lower limit. Stiff vibrations are the harmonic ones above 1300 cm⁻¹, of the atoms around the reacting bonds alone. Bader's charges are left out where their basins were doubtful, and on a slab with covalent bonds between like atoms, where their signs can mislead. Löwdin's are on another scale, and are too positive by the electrons that their orbitals miss, as their mean shows. A slab's gap and edges are those of the whole thin slab at its k-points, surface states and underside included, so they aren't the material's own. Those points omit Γ, so they can overstate even the slab's gap, and serve only to compare states. Where a molecule has no bound empty level, its LUMO is a state of its box. The dipole is the whole cell's, and is positive where its positive end is on top.", "in_order": [{"state": "the surface before the step", "is": "a minimum", "energy_eV": 0.0, "lengths_Å": {"F145–H146": 3.69, "Ge12–H146": 1.53, "Ge11–F145": 1.76}, "stiff_vibrations_per_cm": [2086], "bonded_neighbours_Å": {"Ge11": "F145 1.76, Si27 2.40, Si23 2.40, Ge12 2.50", "Ge12": "H146 1.53, Si28 2.40, Si24 2.40, Ge11 2.50", "F145": "Ge11 1.76", "H146": "Ge12 1.53"}, "loewdin_charges_e": {"Ge11": 0.56, "Ge12": 0.05, "F145": -0.48, "H146": 0.0, "mean of all atoms": 0.04}, "gap_eV": {"r²SCAN+rVV10": 0.64, "HSE06-D3(BJ)": 1.02}, "band_edges_from_the_vacuum_eV": {"r²SCAN+rVV10": {"highest_filled": -5.47, "lowest_empty": -4.82}, "HSE06-D3(BJ)": {"highest_filled": -5.64, "lowest_empty": -4.62}}, "dipole_e_Å": -0.47}, {"state": "the path's start", "is": "a minimum", "energy_eV": 0.0, "lengths_Å": {"F145–H146": 3.67, "Ge12–H146": 1.53, "Ge11–F145": 1.76}}, {"state": "the saddle", "is": "a saddle", "energy_eV": 1.71, "lengths_Å": {"F145–H146": 1.24, "Ge12–H146": 1.8, "Ge11–F145": 2.0}, "angles_deg": {"Ge12–H146–F145": 139, "Ge11–F145–H146": 84}, "imaginary_wavenumber_per_cm": 1096, "bonded_neighbours_Å": {"Ge11": "F145 2.00, Si27 2.39, Si23 2.39, Ge12 2.50", "Ge12": "H146 1.80, Si28 2.40, Si24 2.40, Ge11 2.50", "F145": "H146 1.24, Ge11 2.00", "H146": "F145 1.24, Ge12 1.80"}, "loewdin_charges_e": {"Ge11": 0.39, "Ge12": -0.18, "F145": -0.42, "H146": 0.27, "mean of all atoms": 0.04}, "gap_eV": {"r²SCAN+rVV10": 0.63, "HSE06-D3(BJ)": 1.01}, "dipole_e_Å": -0.38}, {"state": "the path's end", "is": "a minimum", "energy_eV": 1.34, "lengths_Å": {"F145–H146": 0.94, "Ge12–H146": 2.61, "Ge11–F145": 2.48}, "stiff_vibrations_per_cm": [3676], "bonded_neighbours_Å": {"Ge11": "Si27 2.38, Si23 2.38, Ge12 2.52", "Ge12": "Si24 2.45, Si28 2.45, Ge11 2.52", "F145": "H146 0.94", "H146": "F145 0.94"}, "loewdin_charges_e": {"Ge11": 0.26, "Ge12": -0.22, "F145": -0.4, "H146": 0.49, "mean of all atoms": 0.04}, "gap_eV": {"r²SCAN+rVV10": 0.63, "HSE06-D3(BJ)": 1.0}, "dipole_e_Å": -0.24}, {"state": "the surface after the step", "is": "a minimum", "bonded_neighbours_Å": {"Ge11": "Si27 2.38, Si23 2.38, Ge12 2.52", "Ge12": "Si24 2.47, Si28 2.47, Ge11 2.52"}, "loewdin_charges_e": {"Ge11": 0.19, "Ge12": -0.13, "mean of all atoms": 0.04}, "gap_eV": {"r²SCAN+rVV10": 0.6, "HSE06-D3(BJ)": 0.98}, "band_edges_from_the_vacuum_eV": {"r²SCAN+rVV10": {"highest_filled": -5.32, "lowest_empty": -4.72}, "HSE06-D3(BJ)": {"highest_filled": -5.48, "lowest_empty": -4.5}}, "dipole_e_Å": -0.29}, {"state": "the leaving gas", "is": "a molecule of HF", "lengths_Å": {"F145–H146": 0.92}, "stiff_vibrations_per_cm": [4095], "bonded_neighbours_Å": {"F145": "H146 0.92", "H146": "F145 0.92"}, "loewdin_charges_e": {"F145": -0.46, "H146": 0.53, "mean of all atoms": 0.04}, "homo_lumo_gap_eV": {"r²SCAN+rVV10": 9.73, "HSE06-D3(BJ)": 10.74}}]}, "structures": {"about": "Positions in Å of the reacting groups and the atoms that hold them, with the vacuum along +z. The slab is periodic in its plane, so two bonded atoms may be printed a cell apart. The minima and saddles are r²SCAN+rVV10's.", "the path's start": "Ge11 8.31 7.69 14.95; Ge12 10.80 7.69 15.06; Si23 7.79 5.65 13.79; Si24 11.44 5.78 13.76; Si27 7.79 9.73 13.79; Si28 11.44 9.59 13.76; F145 7.70 7.69 16.60; H146 11.37 7.69 16.49", "the saddle": "Ge11 8.47 7.69 14.72; Ge12 10.93 7.69 15.19; Si23 7.78 5.60 13.79; Si24 11.44 5.80 13.78; Si27 7.78 9.77 13.79; Si28 11.44 9.57 13.78; F145 8.53 7.69 16.71; H146 9.75 7.69 16.55", "the path's end": "Ge11 8.58 7.69 14.66; Ge12 11.00 7.69 15.38; Si23 7.78 5.62 13.78; Si24 11.44 5.86 13.80; Si27 7.78 9.75 13.78; Si28 11.44 9.52 13.81; F145 8.19 7.68 17.11; H146 9.13 7.69 17.20"}, "run_times": ["relaxations with the learned potential PET-MAD and D3(BJ) (146 atoms): 73 s on 8 vCPUs (AMD EPYC).", "r²SCAN+rVV10 relaxation in our DFT code, with the learned potential PET-MAD choosing the steps, 6 runs (144 to 146 atoms): 66 to 212 s each on 16 vCPUs (AMD EPYC, Intel Xeon).", "r²SCAN+rVV10 single point in our DFT code, with a search for lower electronic states, 10 runs (144 to 146 atoms): 188 to 2,102 s each on 16 vCPUs (AMD EPYC, AMD EPYC 9755, Intel Xeon, Intel Xeon 6975P-C).", "search for the step's paths with the learned potential PET-MAD and D3(BJ) (146 atoms): 962 s on 16 vCPUs (AMD EPYC).", "r²SCAN+rVV10 search for saddles and their ends in our DFT code, with the learned potential PET-MAD choosing the steps (146 atoms): 1,122 s on 16 vCPUs (Intel Xeon).", "r²SCAN+rVV10 relaxation of a molecule in our DFT code, with the learned potential PET-MAD choosing the steps (2 atoms): 17 s on 8 vCPUs (AMD EPYC).", "r²SCAN+rVV10 single point of a molecule in our DFT code, with a search for lower electronic states (2 atoms): 36 s on 8 vCPUs (AMD EPYC).", "rev-vdW-DF2 single point of a molecule in our DFT code, with a search for lower electronic states (2 atoms): 14 s on 8 vCPUs (AMD EPYC).", "RPBE single point of a molecule in our DFT code, with a search for lower electronic states (2 atoms): 9 s on 8 vCPUs (AMD EPYC).", "HSE06-D3(BJ) single point of a molecule in our DFT code, with a search for lower electronic states (2 atoms): 21 s on 8 vCPUs (AMD EPYC).", "rev-vdW-DF2 single point in our DFT code, with a search for lower electronic states (146 atoms): 187 s on 16 vCPUs (Intel Xeon).", "RPBE single point in our DFT code, with a search for lower electronic states (146 atoms): 106 s on 16 vCPUs (Intel Xeon).", "HSE06-D3(BJ) single point in our DFT code, with a search for lower electronic states (146 atoms): 22 s on one H100.", "rev-vdW-DF2 single points on 3 structures in our DFT code, with a search for lower electronic states (146 atoms): 419 s on 16 vCPUs (Intel Xeon).", "RPBE single points on 3 structures in our DFT code, with a search for lower electronic states (146 atoms): 275 s on 16 vCPUs (AMD EPYC).", "HSE06-D3(BJ) single points on 3 structures in our DFT code, with a search for lower electronic states (146 atoms): 76 s on one H100.", "r²SCAN+rVV10 force constants by finite differences in our DFT code, 4 runs (144 to 146 atoms): 469 to 1,803 s each on 16 vCPUs (AMD EPYC, Intel Xeon).", "r²SCAN+rVV10 force constants by finite differences in our DFT code (2 atoms): 35 s on 8 vCPUs (AMD EPYC)."]}